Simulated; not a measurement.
{"formula": "Ta3Cr3C", "space_group": "Fd-3m", "property": "surface energy and work function", "of": {"face": "(1 1 1)", "terminations": ["3 Cr, with 3 Ta at 0.14 Å beneath it as cut", "3 Ta, with CrC3 at 0.45 Å beneath it as cut"]}, "method": {"name": "r²SCAN on a slab", "program": "dft", "known_error": "In our r²SCAN tests, work functions were 0.2 eV too low on average and up to 0.7 (37 faces of 16 crystals), and five elements' mean surface energies within 21% of measurement; compounds' are untested."}, "notes": ["The slab has no spin, so any moment that Cr would take up at the face is left out.", "The surface stress is rough: in our test on one face of a metal, it went from 0.8 to 1.9 N/m with the mesh and the thickness.", "The cut breaks 26.4 Ta–Cr (2.78 to 2.92 Å), 21.1 Ta–Ta (3.01 to 3.12 Å), 5.3 Cr–Cr (2.45 Å) and 5.3 Ta–C (2.17 Å) bonds per nm², for the two new faces together.", "The slab's two sides differ, so its energy and stress are their means, and any pair of numbers is in the order of the terminations.", "The slab is bare and stoichiometric. A learned potential (PET-OMat) chose its cut and starting positions, from which r²SCAN relaxed it, with its middle held. A reconstruction may have been missed, and no other thickness was tried.", "The values leave out spin–orbit coupling.", "The remaining notes are on the crystal's structure and ground state.", "r²SCAN puts the magnetic metals Cr, Fe and Co too low in energy beside many of their compounds, so one that has been made can seem unstable, most of all where that element is among its competing phases."], "structure": {"origin_choice": 2, "cell": {"a": 11.453}, "sites": [["Ta", "48f", 0.4326, 0.125, 0.125], ["Cr", "16c", 0, 0, 0], ["Cr", "32e", 0.2038, 0.2038, 0.2038], ["C", "16d", 0.5, 0.5, 0.5]], "relaxed_in": "r²SCAN", "starting_structure": "a guess, made by putting other elements into a known structure and scaling its cell", "slab": {"atoms": 56, "thickness_A": 13.2, "surface_cell": {"a": 8.1, "b": 8.1, "gamma": 120.0}}}, "values": {"mean_surface_energy_J_per_m2": 3.06, "work_function_eV": [4.46, 4.17], "mean_tensile_surface_stress_averaged_over_directions_N_per_m": 3.0, "outer_atoms_move_out_from_slab_middle_A": [{"Cr": -0.15}, {"Ta": -0.23}]}, "ground_state": {"method": "r²SCAN", "program": "dft", "energy_above_hull_meV_per_atom": 92, "magnetic_order": "none"}, "run_times": {"this_property": ["The learned potential PET-OMat, first guess at the structure, which DFT may not use (28 atoms): 10 s on 4 vCPUs (AMD EPYC).", "The learned potential PET-OMat, screening and relaxations of candidate slabs, 4 runs: from 81 s (at most 112 atoms, 1 face) to 4.3 min (at most 112 atoms, 6 faces) on 16 vCPUs, summing to 12 min.", "r²SCAN relaxation in a fixed cell, 6 runs (cell with vacuum): from 35 s (56 atoms, 25 k-points, 6 steps) to 7.5 min (84 atoms, 20 k-points, 16 steps) on 16 vCPUs (AMD EPYC), summing to 16 min.", "r²SCAN single point, 9 runs: from 31 s (56 atoms, 49 k-points, cell with vacuum) to 2.8 min (84 atoms, 35 k-points, cell with vacuum) on 16 vCPUs, summing to 11 min.", "Together these used 10 vCPU-hours.", "These runs were for 6 cuts of its faces together."]}}